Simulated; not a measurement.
{"title": "HF splitting its H–F bond over AlF and NH, on AlN(10-10), with one F on each top Al and one H on each top N", "sort": "a cation's further halogenation", "process": "chemical etching, by neutral molecules or atoms in a vacuum, with no ions, light or solvent", "equation": "*AlF + *NH + HF(g) → *AlF–F + *NH–H", "notation": "A star marks an atom that is bound to the rest of the solid, a dot a dangling bond, and (g) one molecule or atom in the gas. A cation is written with every halogen that touches it, shared ones included, and without its other anions, so that isn't its valence.", "surface": "AlN(10-10), with one F on each top Al and one H on each top N.", "molecules": ["HF, hydrogen fluoride"], "series": [{"series": "A molecule parts over two of the surface's atoms (the proton's relay: none; the surface: AlN(10-10), with one F on each top Al and one H on each top N; the site: 1; the cation's halogens: F; the atoms to which its halves are drawn: Al and NH)", "what_changes": "the etchant", "here": "HF"}, {"series": "A molecule parts over two of the surface's atoms (the etchant: HF; the surface: AlN(10-10), with one F on each top Al and one H on each top N; the site: 1; the cation's halogens: F; the atoms to which its halves are drawn: Al and NH)", "what_changes": "the proton's relay", "here": "none"}, {"series": "A molecule parts over two of the surface's atoms (the etchant: HF; the proton's relay: none; the cation's halogens: F; the atoms to which its halves are drawn: a cation and NH)", "what_changes": "the surface and its site", "here": "AlN(10-10), with one F on each top Al and one H on each top N; site 1, Al and NH"}], "method": {"slab": "The slab was cut from the bulk crystal, with 4 bilayers and the same ending on its back. That and the lowest 2 bilayers are held. The best arrangements from annealing with the learned potential PET-MAD-S were at most 0.01 eV lower in DFT. For this record DFT relaxed all but the 60 held atoms of the slab's 120 (Al₄₈N₄₈H₁₂F₁₂), in a periodic cell of 10.56 by 9.95 Å at 118° (0.93 nm²) that is 27.5 Å high. The cell's sides and the held atoms' places were set beforehand, with our DFT code, another plane-wave PAW code.", "dft": "Plane-wave PAW DFT in VASP 6.6.1, with a cutoff of 500 eV, the Γ point alone, Gaussian smearing of 0.01 eV and a dipole correction. Each gas is one molecule in a box, at the same cutoff. The PAW datasets are VASP's Al, F_GW_new, H_GW and N_GW_new, whose projectors are applied in real space on slabs. Structures were converged on r²SCAN+rVV10's own forces, to 0.03 eV/Å unless a doubt says otherwise, by our optimiser, in which a learned potential only chooses the next point. Each energy is then a single point from a fresh start, with its total moment held at a whole number. Where a closed shell on a slab had orbitals that polarise easily, or a narrow gap, a start with opposed moments was tried too, and a triplet if that won, if the gap was narrow or, in r²SCAN+rVV10, if one atom had filled and empty levels close together. A molecule with a small gap was tried at other total moments. Other methods began from r²SCAN+rVV10's moments, and on a slab kept an open shell's total. The lowest state is given, and that search can miss a lower one. The values in HSE06-D3(BJ), rev-vdW-DF2 and RPBE are such single points on r²SCAN+rVV10's structures, and not those methods' own minima or saddles. RPBE has no dispersion term, so can put a state that dispersion binds, as it does a large adsorbed molecule, far too high. Short launches in RPBE start each run, seed its spins, and print the charges of r²SCAN+rVV10's orbitals, which they then hold still. Their energies and forces, of which VASP can warn, aren't used. HSE06's exact exchange is on VASP's coarser grid (PRECFOCK = Fast), which by an estimate puts about 1% of such cases off by 0.02 to 0.05 eV, or over 10% of a small value.", "search": "Paths were searched with the potential PET-MAD (PET-MAD-S 1.6, learned from r²SCAN without spin), with D3(BJ) added. From 4 choices of reacting atoms it relaxed 96 poses with the bonds half made, tried to climb from 5 of them to saddles, and drove the bonds from 10 other starts, and found 12 paths, repeats included. The choices were of these sorts: over two bonded atoms; over two atoms that aren't bonded. 4 of the lowest paths were then tried in DFT. The record gives one that runs downhill from the gas if there is one, and otherwise the lowest, preferring those without side reactions. Each saddle has a negative curvature in DFT, and was followed down on both sides. A lower path, or another reaction altogether, may exist. Any barrier between the gas and the path's start wasn't searched for in DFT. Beside those counts, a second search from 25 new starts, with another learned potential, offered DFT two further paths. The lowest product was also sought by a second search, from new starts.", "zero_point_terms": "They are harmonic, from the vibrations of 10 atoms at and around the reacting bonds, with all the others held. DFT's are from central differences of 0.03 Å, which soften the turning of an X–H, so that a free H₂'s or HF's reads up to about 200i cm⁻¹. "}, "known_errors": ["This sort of step hasn't been checked against measurements. Where 17 saddles from the same search were set against experiments, mostly for small molecules on silicon and metals, r²SCAN+rVV10's energy from the gas was off by 0.38 eV on average (70% of their mean size), and too low in 16. These checks, and any counts of repeated searches, are from calculations in our DFT code, another code. The quickest 26 of 28 steps that were searched afresh in both codes had the same sort of outcome, though in one a search found only a part of the path. Their r²SCAN+rVV10 barriers and other energies differed by a mean 0.018 eV (under 2%), and by at most 0.05 eV but for two reaction energies (0.13 and 0.28 eV), whose searches probably found different products. The other 2 weren't compared.", "In a random 44 steps with a whole barrier, a harder search from another seed moved that by a mean 0.04 eV (3%), and lowered no highest saddle by over 0.05 eV, but in two it found only a barrier 0.3 or 0.5 eV (5 or 48%) higher. Of eight with a partial or stray path, it lowered one by 1.05 eV (75% of those barriers' mean). Of 11 with no barrier, it gave a saddle in one. ", "Energies are electronic ones, extrapolated to no smearing, with no zero-point, thermal or entropy terms and no spin–orbit coupling. They hold for this slab and coverage, and the slab's size wasn't varied for this case."], "reacting_bonds": {"mechanism_searched": "The molecule's F goes to Al. Its H goes to NH.", "site_and_mechanism": "over two bonded atoms", "bonds_to_form": ["Al85–F121", "N91–H122"], "bonds_to_break": ["F121–H122"], "bonds_free_to_break_or_stay": ["Al85–N91"]}, "outcome": "One saddle was found on the path.", "values": [{"quantity": "barrier", "definition": "The energy of the saddle less that of the path's start.", "eV": {"r²SCAN+rVV10": 1.69, "HSE06-D3(BJ)": 1.82, "rev-vdW-DF2": 1.67, "RPBE": 1.91}, "agreement": "The slab's 3 methods with dispersion span 0.15 eV, or 9% of r²SCAN+rVV10's value.", "zero_point_term_to_add_eV": {"r²SCAN+rVV10": -0.07}}, {"quantity": "saddle's energy from the gas", "definition": "The energy of the saddle less that of the reactants apart. It's negative where the saddle lies below the gas's level.", "eV": {"r²SCAN+rVV10": 1.12, "HSE06-D3(BJ)": 1.34, "rev-vdW-DF2": 1.21, "RPBE": 1.76}, "agreement": "The slab's 3 methods with dispersion agree on the sign, and span 0.22 eV, or 20% of r²SCAN+rVV10's value. RPBE, without dispersion, has the same sign as r²SCAN+rVV10.", "zero_point_term_to_add_eV": {"r²SCAN+rVV10": 0.0}}, {"quantity": "reverse barrier", "definition": "The energy of the saddle less that of the path's end.", "eV": {"r²SCAN+rVV10": 0.27, "HSE06-D3(BJ)": 0.33, "rev-vdW-DF2": 0.22, "RPBE": 0.25}, "agreement": "The slab's 3 methods with dispersion span 0.11 eV, or 41% of r²SCAN+rVV10's value.", "zero_point_term_to_add_eV": {"r²SCAN+rVV10": -0.12}}, {"quantity": "adsorption energy", "definition": "The energy of the path's start less that of the reactants apart. It's negative where the gas binds, before it reacts. Only places near the reacting sites were searched.", "eV": {"r²SCAN+rVV10": -0.57, "HSE06-D3(BJ)": -0.48, "rev-vdW-DF2": -0.46, "RPBE": -0.15}, "agreement": "The slab's 3 methods with dispersion agree on the sign, and span 0.11 eV, or 19% of r²SCAN+rVV10's value. RPBE, without dispersion, has the same sign as r²SCAN+rVV10.", "zero_point_term_to_add_eV": {"r²SCAN+rVV10": 0.07}}, {"quantity": "reaction energy", "definition": "The energy of the path's end less that of the reactants apart. It's negative where the step releases energy. The product is the minimum in which this path ends, and may not be the lowest.", "eV": {"r²SCAN+rVV10": 0.85, "HSE06-D3(BJ)": 1.01, "rev-vdW-DF2": 0.99, "RPBE": 1.51}, "agreement": "The slab's 3 methods with dispersion agree on the sign, and span 0.16 eV, or 19% of r²SCAN+rVV10's value. RPBE, without dispersion, has the same sign as r²SCAN+rVV10.", "zero_point_term_to_add_eV": {"r²SCAN+rVV10": 0.12}}], "rate_constants": {"about": "log₁₀ of rates in s⁻¹ over one saddle at one site, by harmonic transition-state theory. Each takes its method's energies, and r²SCAN+rVV10's quantum vibrations of the atoms that the zero-point terms cover, with those under 50 cm⁻¹ raised to that. The spread is that of the methods with dispersion. It isn't the whole error, since tunnelling, other paths, anharmonic motion and the other atoms' entropy are left out. None is given where a barrier is too low for the theory, or from a molecule that the method binds by under 3kT. They haven't been checked against measurements, and aren't rates of growth or etching.", "tables": [{"of": "From the gas over the saddle. It's for a free site and an ideal gas at 1 Torr, and holds while adsorbed molecules mostly desorb again. None is given where they would mostly fill the site.", "rates": [{"celsius": 25, "log10_per_second": {"r²SCAN+rVV10": -16.3, "HSE06-D3(BJ)": -20.1, "rev-vdW-DF2": -17.8, "RPBE": -27.2}, "spread_in_decades": 3.8}, {"celsius": 250, "log10_per_second": {"r²SCAN+rVV10": -8.4, "HSE06-D3(BJ)": -10.5, "rev-vdW-DF2": -9.2, "RPBE": -14.6}, "spread_in_decades": 2.1}, {"celsius": 600, "log10_per_second": {"r²SCAN+rVV10": -4.1, "HSE06-D3(BJ)": -5.4, "rev-vdW-DF2": -4.6, "RPBE": -7.8}, "spread_in_decades": 1.3}]}, {"of": "From the path's start over the saddle. The molecule can desorb instead, so this doesn't rank gases by how readily they react.", "rates": [{"celsius": 25, "log10_per_second": {"r²SCAN+rVV10": -15.5, "HSE06-D3(BJ)": -17.7, "rev-vdW-DF2": -15.2, "RPBE": -19.3}, "spread_in_decades": 2.5}, {"celsius": 250, "log10_per_second": {"r²SCAN+rVV10": -3.9, "HSE06-D3(BJ)": -5.1, "rev-vdW-DF2": -3.7, "RPBE": null}, "spread_in_decades": 1.4}, {"celsius": 600, "log10_per_second": {"r²SCAN+rVV10": 2.3, "HSE06-D3(BJ)": 1.5, "rev-vdW-DF2": 2.4, "RPBE": null}, "spread_in_decades": 0.9}]}, {"of": "Backwards from the path's end over the saddle.", "rates": [{"celsius": 25, "log10_per_second": {"r²SCAN+rVV10": 10.0, "HSE06-D3(BJ)": 9.1, "rev-vdW-DF2": 10.9, "RPBE": 10.3}, "spread_in_decades": 1.8}, {"celsius": 250, "log10_per_second": {"r²SCAN+rVV10": 11.3, "HSE06-D3(BJ)": 10.7, "rev-vdW-DF2": 11.8, "RPBE": 11.4}, "spread_in_decades": 1.1}, {"celsius": 600, "log10_per_second": {"r²SCAN+rVV10": 11.9, "HSE06-D3(BJ)": 11.6, "rev-vdW-DF2": 12.2, "RPBE": 12.0}, "spread_in_decades": 0.6}]}]}, "notes": ["A separate search over sites and conformers found no product of this equation alone that lies more than 0.05 eV below this path's."], "states": {"about": "All of these are r²SCAN+rVV10's, unless a key names another method. An atom's number is its place in the cell, and a bonded neighbour is any atom within about 1.3 times the sum of the covalent radii, which at a saddle can be a mere contact. Energies count from the surface before the step, with any arriving gas far away. An imaginary wavenumber is from DFT's curvature along a direction that the optimiser's model gave, so its size is roughly a lower limit. Stiff vibrations are the harmonic ones above 1300 cm⁻¹, of the atoms around the reacting bonds alone. A slab's gap and edges are those of the whole thin slab at its k-points, surface states and underside included, so they aren't the material's own. Where a molecule has no bound empty level, its LUMO is a state of its box. The dipole is the whole cell's, and is positive where its positive end is on top. Bader's charges are from VASP's smooth valence density, in basins that critic2 found, and in tests lay up to 0.23 e from those of our DFT code (about 6% of Si's, and 10% of H's). ", "in_order": [{"state": "the surface before the step", "is": "a minimum", "lengths_Å": {"Al85–N91": 1.89}, "stiff_vibrations_per_cm": [3359], "bonded_neighbours_Å": {"Al85": "F97 1.66, N79 1.89, N81 1.89, N91 1.89", "N91": "H103 1.03, Al76 1.88, Al74 1.88, Al85 1.89"}, "bader_charges_e": {"Al85": 2.44, "N91": -2.08}, "gap_eV": {"r²SCAN+rVV10": 5.27, "HSE06-D3(BJ)": 6.05}, "band_edges_from_the_vacuum_eV": {"r²SCAN+rVV10": {"highest_filled": -8.55, "lowest_empty": -3.28}, "HSE06-D3(BJ)": {"highest_filled": -9.18, "lowest_empty": -3.14}}, "dipole_e_Å": 0.0}, {"state": "the arriving gas", "is": "a molecule of HF", "lengths_Å": {"F121–H122": 0.92}, "stiff_vibrations_per_cm": [4055], "bonded_neighbours_Å": {"F121": "H122 0.92", "H122": "F121 0.92"}, "bader_charges_e": {"F121": -0.77, "H122": 0.77}, "homo_lumo_gap_eV": {"r²SCAN+rVV10": 9.72, "HSE06-D3(BJ)": 10.73}}, {"state": "the path's start", "is": "a minimum", "energy_eV": -0.57, "lengths_Å": {"Al85–F121": 3.72, "N91–H122": 3.13, "F121–H122": 0.94, "Al85–N91": 1.89}, "stiff_vibrations_per_cm": [3346, 3736], "bonded_neighbours_Å": {"Al85": "F97 1.66, N79 1.89, N81 1.89, N91 1.89", "N91": "H103 1.03, Al76 1.87, Al74 1.88, Al85 1.89", "F121": "H122 0.94", "H122": "F121 0.94"}, "bader_charges_e": {"Al85": 2.44, "N91": -2.09, "F121": -0.8, "H122": 0.8, "sum over the atoms from the gas": 0.0}, "gap_eV": {"r²SCAN+rVV10": 5.28, "HSE06-D3(BJ)": 6.05}, "dipole_e_Å": -0.01}, {"state": "the saddle", "is": "a saddle", "energy_eV": 1.12, "lengths_Å": {"Al85–F121": 1.9, "N91–H122": 1.19, "F121–H122": 1.22, "Al85–N91": 2.22}, "angles_deg": {"H122–F121–Al85": 72, "N91–Al85–F121": 70, "F121–H122–N91": 158, "Al85–N91–H122": 60}, "imaginary_wavenumber_per_cm": 318, "stiff_vibrations_per_cm": [1316, 1752, 3050], "bonded_neighbours_Å": {"Al85": "F97 1.69, F121 1.90, N79 1.91, N81 1.94, N91 2.22, H122 1.92", "N91": "H103 1.05, H122 1.19, Al76 1.92, Al74 1.93, Al85 2.22", "F121": "H122 1.22, Al85 1.90", "H122": "N91 1.19, F121 1.22, Al85 1.92"}, "bader_charges_e": {"Al85": 2.47, "N91": -1.99, "F121": -0.81, "H122": 0.59, "sum over the atoms from the gas": -0.21}, "gap_eV": {"r²SCAN+rVV10": 5.27, "HSE06-D3(BJ)": 6.05}, "dipole_e_Å": -0.04}, {"state": "the path's end", "is": "a minimum", "energy_eV": 0.85, "lengths_Å": {"Al85–F121": 1.72, "N91–H122": 1.04, "F121–H122": 1.49, "Al85–N91": 2.95}, "stiff_vibrations_per_cm": [1670, 3086, 3149], "bonded_neighbours_Å": {"Al85": "F97 1.71, F121 1.72, N81 1.93, N79 1.94", "N91": "H122 1.04, H103 1.04, Al76 1.87, Al74 1.89", "F121": "Al85 1.72", "H122": "N91 1.04"}, "bader_charges_e": {"Al85": 2.46, "N91": -1.88, "F121": -0.84, "H122": 0.53, "sum over the atoms from the gas": -0.3}, "gap_eV": {"r²SCAN+rVV10": 5.27, "HSE06-D3(BJ)": 6.04}, "dipole_e_Å": -0.12}]}, "structures": {"about": "Positions in Å of the reacting groups and the atoms that hold them, with the vacuum along +z. The minima and saddles are r²SCAN+rVV10's. The slab is periodic in its plane, so two bonded atoms may be printed a cell apart.", "the path's start": "Al74 -4.69 8.79 15.63; Al76 -1.96 10.25 15.63; N79 -3.24 6.06 15.60; N81 -0.49 7.53 15.60; Al85 -2.13 7.29 16.51; N91 -3.02 8.95 16.46; F97 -1.83 6.75 18.06; H103 -3.20 9.18 17.45; F121 -4.53 8.76 18.94; H122 -4.81 9.66 18.92", "the saddle": "Al74 -4.74 8.81 15.60; Al76 -1.93 10.25 15.60; N79 -3.20 6.06 15.66; N81 -0.53 7.54 15.64; Al85 -2.06 7.13 16.76; N91 -3.10 9.08 16.59; F97 -1.11 6.57 18.05; H103 -3.25 9.80 17.34; F121 -3.45 7.26 18.04; H122 -3.42 8.30 17.42", "the path's end": "Al74 -4.75 8.83 15.62; Al76 -1.94 10.31 15.61; N79 -3.18 6.01 15.66; N81 -0.53 7.51 15.68; Al85 -1.85 6.75 16.86; N91 -3.21 9.35 16.60; F97 -0.77 6.32 18.12; H103 -3.51 9.98 17.37; F121 -3.02 7.28 18.00; H122 -3.01 8.55 17.22"}, "run_times": ["search for the step's paths with the learned potential PET-MAD and D3(BJ) (122 atoms): 1,999 s on 16 vCPUs (AMD EPYC).", "starts for a second search with the learned potential PET-MAD and D3(BJ) (122 atoms): 205 s on 8 vCPUs (AMD EPYC).", "searches for saddles and their ends with a learned potential, and not DFT (122 atoms): 69 s on one shared H100.", "single points on a second search's paths with the learned potential PET-MAD and D3(BJ) (122 atoms): 105 s on 4 vCPUs (AMD EPYC).", "r²SCAN+rVV10 relaxation in VASP, with the learned potential PET-MAD choosing the steps, 6 runs (120 to 122 atoms): 208 to 372 s each on 32 vCPUs (AMD EPYC, Intel Xeon).", "r²SCAN+rVV10 single point in VASP, after a rough start in RPBE, 9 runs (120 to 122 atoms): 190 to 342 s each on 32 vCPUs (AMD EPYC, Intel Xeon).", "r²SCAN+rVV10 relaxation of a molecule in VASP, with the learned potential PET-MAD choosing the steps (2 atoms): 112 s on 8 vCPUs (AMD EPYC).", "r²SCAN+rVV10 single point of a molecule in VASP, after a rough start in RPBE (2 atoms): 94 s on 8 vCPUs (AMD EPYC).", "r²SCAN+rVV10 search for saddles and their ends in VASP, with the learned potential PET-MAD choosing the steps (122 atoms): 4,097 s on 32 vCPUs (AMD EPYC).", "search for the lowest product with the learned potential PET-MAD and D3(BJ) (122 atoms): 388 s on 16 vCPUs (AMD EPYC).", "first guesses at the step's saddles with the learned potential PET-MAD and D3(BJ) (122 atoms): 234 s on 16 vCPUs (AMD EPYC).", "relaxations with a learned potential, and not DFT (122 atoms): 49 s on one shared H100.", "rev-vdW-DF2 single point of a molecule in VASP, after a rough start in RPBE (2 atoms): 34 s on 8 vCPUs (AMD EPYC).", "RPBE single point of a molecule in VASP, after a rough start in RPBE (2 atoms): 20 s on 8 vCPUs (AMD EPYC).", "HSE06-D3(BJ) single point of a molecule in VASP, after a rough start in RPBE (2 atoms): 30 s on 8 vCPUs (AMD EPYC).", "rev-vdW-DF2 single point in VASP, after a rough start in RPBE, 4 runs (120 to 122 atoms): 124 to 191 s each on 16 vCPUs (AMD EPYC, Intel Xeon).", "RPBE single point in VASP, after a rough start in RPBE, 4 runs (120 to 122 atoms): 98 to 117 s each on 16 vCPUs (AMD EPYC, Intel Xeon).", "HSE06-D3(BJ) single point in VASP, after a rough start in RPBE, 4 runs (120 to 122 atoms): 237 to 477 s each on 32 vCPUs (AMD EPYC).", "r²SCAN+rVV10 force constants by finite differences in VASP, 4 runs (120 to 122 atoms): 2,341 to 3,986 s each on 32 vCPUs (AMD EPYC).", "r²SCAN+rVV10 force constants by finite differences in VASP (2 atoms): 263 s on 8 vCPUs (AMD EPYC)."]}